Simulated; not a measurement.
{"formula": "RbAcCoO4", "space_group": "P2_1/m", "property": "magnetic ground state among collinear orders", "method": {"name": "r²SCAN+U (U = 2.3 eV on Co)", "program": "dft", "known_error": "On oxides and halides with a U in our tests, it told rightly whether a magnet has a net moment or is an antiferromagnet in 158 of 184, missed measured ordered moments by 0.3 μB on average, and gave an order to 10 of 11 that really have none."}, "notes": ["The moments are spins alone, and a site's is that within a sphere whose radius is about 0.4 of its atom's shortest bond.", "A label such as O1 counts that element's sites, in the structure's order.", "The values with spin–orbit coupling rest on a further run, with no atom moved and the spins started along c. All the others leave it out.", "In our tests on oxides, the gap in r²SCAN with a U missed measured ones by 0.5 eV on average, and was about as often too wide as too narrow."], "caution": "Some of these results are doubtful; see the notes after them.", "values": {"magnetic_order": "antiferromagnetic", "kind_of_order_is_decided_in_this_method": true, "net_moment_μB_per_formula_unit": 0.0, "site_moments_μB": {"Co": [2.93, -2.93], "O1": [0.41, -0.41], "O2": [0.4, -0.4], "O3": [0.35, -0.35]}, "with_spin_orbit": {"sizes_of_spin_moments_μB": {"Co": 2.93, "O": 0.38}}, "without_it_on_the_same_k_points": {"sizes_of_spin_moments_μB": {"Co": 2.93, "O": 0.38}}, "list_of_orders": [{"order": "the ground state's order (spins opposed in half of the Co–Co pairs at 4.73 Å, half at 5.31 Å, half at 5.82 Å and none at 6.18 Å)", "energy_meV_per_magnetic_atom": -6.2}, {"order": "spins opposed in half of the Co–Co pairs at 4.73 Å, half at 5.31 Å, half at 5.82 Å and all at 6.18 Å", "energy_meV_per_magnetic_atom": -5.1}, {"order": "spins opposed in none of the Co–Co pairs at 4.73 Å, all at 5.31 Å, none at 5.82 Å and all at 6.18 Å", "energy_meV_per_magnetic_atom": -2.9}, {"order": "spins opposed in none of the Co–Co pairs at 4.73 Å, all at 5.31 Å, all at 5.82 Å and all at 6.18 Å", "energy_meV_per_magnetic_atom": -2.3}, {"order": "parallel spins", "energy_meV_per_magnetic_atom": 0}, {"order": "spins opposed in all of the Co–Co pairs at 4.73 Å, all at 5.31 Å, all at 5.82 Å and none at 6.18 Å", "energy_meV_per_magnetic_atom": 2.5}]}, "structure": {"cell": {"a": 6.177, "b": 5.762, "c": 7.77, "beta": 104.97}, "sites": [["Rb", "2e", 0.2154, 0.25, 0.4293], ["Co", "2e", 0.7302, 0.25, 0.8208], ["Ac", "2e", 0.2649, 0.25, 0.9393], ["O", "2e", 0.9063, 0.25, 0.0458], ["O", "2e", 0.9191, 0.25, 0.683], ["O", "4f", 0.4578, 0.5094, 0.1933]], "relaxed_in": "r²SCAN+U (U = 2.3 eV on Co)", "starting_structure": "a calculated one from the Alexandria database"}, "ground_state": {"method": "r²SCAN+U", "program": "dft", "energy_above_hull_meV_per_atom": 91}, "notes_on_the_results": {"notes": ["By their coarse meshes of k-points, the list's energies can be several meV off.", "Spins are opposed in half of the Co–Co pairs at 4.73 Å and in half at 5.31 Å. The spins form (010) layers 2.9 Å apart, two up and two down.", "This is the lowest state found from 11 collinear starts. The list's distances and energies, per Co, are from rougher runs with fewer k-points, on the structure relaxed from parallel spins. With the full k-points, and relaxed only where that promised a gain, this state lies 6.2 meV per Co below parallel spins. Relaxing this order promised next to no gain, so its structure is the one to which the parallel start relaxed. The list leaves out further states, from −0.4 up."]}}